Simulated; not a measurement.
{"step": "H in the O vacancy → the vacancy + H on a nearby anion, in a cell of charge +1", "site": "a vacancy of O", "place": "1.1 Å into the amorphous Hf₀.₅Zr₀.₅O₂ from interface 2, the first interface of SiO₂ with Hf₀.₅Zr₀.₅O₂", "stack": "Hf₀.₅Zr₀.₅O₂/SiO₂ on Si(001)", "series": ["the step H in the O vacancy → the vacancy + H on a nearby anion, in a cell of charge +1, at the O vacancy of amorphous Hf₀.₅Zr₀.₅O₂ in a stack of Hf₀.₅Zr₀.₅O₂/SiO₂ on Si(001), by its depth at interface 2, the first interface of SiO₂ with Hf₀.₅Zr₀.₅O₂", "H in the O vacancy → the vacancy + H on a nearby anion, in a cell of charge +1, at the vacancy that O183 leaves in a stack of HfO₂/SiO₂ on Si(001), and in stacks of the same bonding, by the high-κ layer's share of Zr"], "model": "The clean cell has 289 atoms and is 10.9 × 10.9 Å in the plane. It repeats 16 Å of Si, 6 Å of amorphous SiO₂, 10 Å of amorphous Hf₀.₅Zr₀.₅O₂ and 6 Å of amorphous SiO₂, with no vacuum. The cell is a periodic stack of 16 Å of Si(001), at its own r²SCAN lattice in the plane, and 10 Å of amorphous Hf₀.₅Zr₀.₅O₂, of about 7.5 g/cm³, with 6 Å of amorphous SiO₂ between them on each side. The channel's two faces have 24 Si–O and 4 Si–H bonds, and 2 Si–Si between their own atoms. The film has just enough oxygen to close every shell. The learned potentials NEP89 and PET-MAD melted the film and cooled it over about 160 ps, with restraints that kept the faces' chosen bonds, the layers and a small dipole, and kept it from crystallising. It was chosen from several such quenches for a clean gap and a weak field in the channel, in r²SCAN, as HfO₂/SiO₂ on Si(001), whose elements were then changed. r²SCAN made and undid 12 defects in it, to let it settle, and relaxed its atoms and its period. A real interface has many local structures, and this is only one model.", "method": "Plane-wave PAW DFT in our DFT code, with waves that fade out about a cutoff of 510 eV and end at 561, the one k-point (¼, ¼, ¼) and 0.01 eV of Gaussian smearing. A model of springs sketched routes for this step, with its possible partners and the sides from which they meet. A learned potential followed those, and proposed 4 routes. The meta-GGA r²SCAN took a single point at each one's top, and relaxed the ends of each, with all atoms free in a fixed lattice. It ran a climbing-image nudged elastic band of five inner images on 1 of them. The screened hybrid HSE06 then relaxed that route's ends and band again. The values in the double range-separated hybrid HISS are single points on HSE06's structures. A charge's periodic images are removed by this study's own solution of Komsa and Pasquarello's model for layered dielectrics. A band edge is the bulk's in the same functional, lined up by the potential in its layer. Every functional's start, top and end were solved with a search for lower electronic states. This is one step at one site of one model, and another mechanism can be lower. The energies have no vibrations, tunnelling or temperature.", "known_errors": "Against 10 measured activation energies of H₂'s reaction with dangling bonds and of the H's loss, with zero-point terms, HSE06 was 0.35 eV off on average (16% of their size). That missed our marks, but beat predicting no change between like cases. The others' mean misses were: HISS 0.36 eV (17%), r²SCAN 0.39 eV (18%). At the Si and Ge of a channel, its barriers counted from H₂ in the gas were on average 0.33 eV too low (21%), and its energies to free an H atom 0.48 eV too high (18%). Some of the measured barriers count from H₂ dissolved in the oxide, which could move that first error by 0.1 eV (6%) either way. Those are all in Si, SiGe, SiC or SiO₂, and no other material's, passivant's or step's energy was checked. In 162 cases drawn at random, a wider search from another seed found a top over 0.1 eV lower in r²SCAN for 11, by up to 1.05 eV (65% of its barrier). In 124 cases, VASP's r²SCAN barrier on the same structures differed by 0.01 eV on average (0.9%).", "conventions": "The reaction energy is the end's less the start's. Each is this route's own local minimum, with the reactants or the products side by side, and their lowest form can lie well under it. Atoms keep their numbers in the clean stack, but for added ones and the site's own H, which follow those, and z runs across the layers. Each near atom is given in one periodic image, so a bond may cross the cell's edge. An IAO charge is an atom's charge in our DFT code's intrinsic atomic orbitals. This thin cell's gap is wider than the bulk's, so it can hold a carrier on atoms that it would leave in a thick layer.", "bonds_in_HSE06": {"broken": ["Zr245–H290", "Zr260–H290", "Hf285–H290"], "formed": ["O179–H290", "O190–Zr230", "Zr245–O249"]}, "barrier_eV": {"HSE06": 3.01, "HISS": 3.23, "r²SCAN": 3.07}, "reverse_barrier_eV": {"HSE06": 0.49, "HISS": 0.59, "r²SCAN": 0.45}, "reaction_energy_eV": {"HSE06": 2.52, "HISS": 2.64, "r²SCAN": 2.62}, "agreement_of_the_functionals": {"spread_of_the_barrier": "0.22 eV, or 7% of HSE06's barrier", "all_give_the_reaction_energy_one_sign": true}, "paths": {"HSE06": {"distance_along_it_angstrom": [0.0, 0.74, 1.47, 2.25, 2.85, 3.54, 4.15], "uncorrected_energy_eV": [0.0, 0.18, 1.21, 3.01, 2.88, 2.57, 2.53], "lengths_angstrom": {"O179–H290": [2.68, 2.44, 1.92, 1.09, 0.97, 0.96, 0.97], "O190–Zr230": [3.2, 3.16, 3.11, 3.06, 3.0, 2.91, 2.63], "Zr245–O249": [3.04, 2.94, 2.9, 2.85, 2.75, 2.67, 2.57], "Zr245–H290": [2.3, 2.36, 2.28, 2.36, 2.43, 2.66, 2.73], "Zr260–H290": [2.25, 2.17, 2.42, 2.93, 3.25, 3.83, 4.0], "Hf285–H290": [2.11, 2.06, 2.01, 2.12, 2.49, 2.89, 2.96]}}, "r²SCAN": {"distance_along_it_angstrom": [0.0, 0.64, 1.25, 1.91, 2.57, 3.41, 4.15], "uncorrected_energy_eV": [0.0, 0.08, 0.58, 2.1, 3.07, 2.74, 2.63], "lengths_angstrom": {"O179–H290": [2.67, 2.55, 2.21, 1.63, 1.03, 0.97, 0.97], "O190–Zr230": [3.21, 3.17, 3.14, 3.09, 3.03, 2.95, 2.65], "Zr245–O249": [3.04, 2.95, 2.89, 2.86, 2.79, 2.68, 2.58], "Zr245–H290": [2.3, 2.35, 2.34, 2.27, 2.38, 2.58, 2.73], "Zr260–H290": [2.26, 2.18, 2.24, 2.62, 3.05, 3.64, 4.01], "Hf285–H290": [2.1, 2.07, 2.02, 2.0, 2.23, 2.82, 2.98]}}}, "hydrogen's_vibrations_in_r²SCAN": {"moving_atoms_with_all_others_held": ["H290"], "harmonic_modes_per_cm": {"start": [790, 940, 1275], "top": [389, 1054, 2479], "end": [760, 842, 3519]}, "note": "The top's unstable mode needs atoms that are held here, so it isn't among these, and the top's zero-point term keeps a mode too many.", "zero_point_energy_to_add_eV": {"barrier": {"H": 0.057, "D": 0.04}, "reverse_barrier": {"H": -0.074, "D": -0.053}, "reaction_energy": {"H": 0.131, "D": 0.093}}}, "rates": {"about": "Estimates as (kT/h) exp(−barrier/kT), with any zero-point term above, and with no entropy or tunnelling. They are for atoms that already lie as at that end, so the supply of a reactant isn't in them. A barrier under 0.15 eV has none, nor has a path with no top between its ends, or an end that is held or that lies over a dip. The isotope ratio is from the harmonic partition functions of the modes above. An error of 0.1 eV is a factor of 18 at 125 °C, and of 6 at 400 °C.", "forward at 125 °C": {"log10_per_second": {"HSE06": -25.9, "HISS": -28.7, "r²SCAN": -26.7}, "spread_in_decades": 2.8, "rate_over_that_with_D_for_every_moving_H": 0.6}, "forward at 400 °C": {"log10_per_second": {"HSE06": -9.8, "HISS": -11.5, "r²SCAN": -10.3}, "spread_in_decades": 1.7, "rate_over_that_with_D_for_every_moving_H": 0.8}, "reverse at 125 °C": {"log10_per_second": {"HSE06": 7.7, "HISS": 6.4, "r²SCAN": 8.2}, "spread_in_decades": 1.8, "rate_over_that_with_D_for_every_moving_H": 1.8}, "reverse at 400 °C": {"log10_per_second": {"HSE06": 10.0, "HISS": 9.3, "r²SCAN": 10.3}, "spread_in_decades": 1.0, "rate_over_that_with_D_for_every_moving_H": 1.4}}, "electrons_in_HSE06": {"gap of Si, eV": 1.13, "start": {"iao_charges": {"H290": -0.37, "Hf285": 1.47, "Zr260": 1.65, "Zr245": 1.51, "O179": -0.8}, "localised orbitals over the valence edge of Si": [{"eV": 2.26, "spin": "both", "filling": 0.0, "largest_shares": {"Zr245": 0.1, "Zr230": 0.1, "Zr260": 0.06, "Hf285": 0.05}}]}, "top": {"iao_charges": {"H290": 0.17, "Hf285": 1.28, "Zr260": 1.51, "Zr245": 1.36, "O179": -0.8}, "localised orbitals over the valence edge of Si": [{"eV": -0.49, "spin": "both", "filling": 1.0, "largest_shares": {"H290": 0.27, "Hf285": 0.14, "Zr260": 0.13, "Zr245": 0.09}}, {"eV": 1.94, "spin": "both", "filling": 0.0, "largest_shares": {"Zr260": 0.14, "Zr174": 0.07, "Hf253": 0.07, "Zr245": 0.06}}]}, "end": {"iao_charges": {"H290": 0.38, "Hf285": 1.28, "Zr260": 1.41, "Zr245": 1.32, "O179": -0.73}, "localised orbitals over the valence edge of Si": [{"eV": -0.09, "spin": "both", "filling": 1.0, "largest_shares": {"Zr260": 0.24, "Hf285": 0.22, "Zr245": 0.16, "O158": 0.06}}, {"eV": 2.01, "spin": "both", "filling": 0.0, "largest_shares": {"Zr260": 0.15, "Hf253": 0.09, "Hf285": 0.06, "Zr174": 0.06}}]}}, "ends_in_HSE06": {"start": [{"atom": "H290", "bonds_angstrom": {"Hf285": 2.108, "Zr260": 2.247, "Zr245": 2.303}, "bond_angles_degrees": [98.3, 102.7, 144.7]}, {"atom": "Hf285", "bonds_angstrom": {"O151": 2.008, "O231": 2.062, "O234": 2.091, "H290": 2.108, "O179": 2.152, "O225": 2.16, "O132": 2.279}}, {"atom": "Zr260", "bonds_angstrom": {"O221": 1.909, "O190": 1.963, "O259": 2.075, "O249": 2.166, "H290": 2.247, "O158": 2.251}}, {"atom": "Zr245", "bonds_angstrom": {"O218": 1.924, "O234": 2.039, "O158": 2.093, "O284": 2.095, "O265": 2.187, "H290": 2.303}}, {"atom": "O179", "bonds_angstrom": {"Hf253": 2.116, "Hf285": 2.152, "Hf141": 2.163}, "bond_angles_degrees": [99.7, 100.2, 120.1]}], "end": [{"atom": "H290", "bonds_angstrom": {"O179": 0.967}}, {"atom": "Hf285", "bonds_angstrom": {"O234": 2.038, "O231": 2.048, "O151": 2.072, "O225": 2.12, "O132": 2.281, "O179": 2.324, "Zr260": 3.886}}, {"atom": "Zr260", "bonds_angstrom": {"O221": 1.909, "O190": 2.057, "O259": 2.059, "O249": 2.206, "O158": 2.338, "Hf285": 3.886}}, {"atom": "Zr245", "bonds_angstrom": {"O218": 1.999, "O234": 2.061, "O284": 2.086, "O158": 2.126, "O265": 2.17, "O249": 2.569}}, {"atom": "O179", "bonds_angstrom": {"H290": 0.967, "Hf141": 2.244, "Hf253": 2.271, "Hf285": 2.324}, "bond_angles_degrees": [92.3, 99.4, 99.8, 118.5, 123.1, 124.2]}]}, "near_atoms_in_HSE06_angstrom": {"start": {"H290": [0.61, 0.95, -1.36], "O179": [0.32, -0.66, 0.76], "Hf285": [2.11, -0.01, -0.24], "O158": [-1.75, 1.05, -0.61], "Zr245": [-0.3, 2.22, 0.33], "Hf253": [-0.26, -2.24, -0.52], "O234": [1.6, 1.7, 0.84], "O231": [1.79, -1.99, -0.72], "Zr260": [-1.14, 0.65, -2.74], "O195": [-2.28, -1.81, -0.47], "O259": [-0.66, -1.37, -2.58], "O218": [-0.89, 2.17, 2.17], "Hf141": [1.12, -1.08, 2.73], "O151": [2.92, -0.77, 1.43], "Zr144": [-3.17, -0.19, 0.57], "O244": [-0.75, -2.31, 2.58], "O229": [-2.69, -0.05, 2.45], "O246": [-0.3, 0.12, 3.76], "O132": [3.02, -0.62, -2.25], "O249": [-1.39, 2.78, -2.44], "O225": [4.07, 0.82, -0.61], "O149": [1.67, -3.01, 2.4], "O221": [0.01, 0.96, -4.23], "Zr230": [-3.11, 2.89, -1.14], "O190": [-2.95, 0.75, -3.5], "Si271": [4.07, 0.6, -2.26], "O264": [1.72, 3.88, -2.26], "O143": [3.41, 1.98, -2.77]}, "top, those over 0.1 Å from the start": {"H290": [0.0, 0.0, 0.0], "O179": [0.15, -0.69, 0.83], "O158": [-1.88, 1.13, -0.54], "Zr245": [-0.34, 2.32, 0.27], "Hf253": [-0.3, -2.26, -0.67], "Zr260": [-1.08, 0.59, -2.65], "O259": [-0.74, -1.46, -2.7], "O249": [-1.33, 2.76, -2.37], "O190": [-2.94, 0.75, -3.36]}, "end, those over 0.1 Å from the start": {"H290": [-0.54, -0.09, 1.26], "O179": [0.16, -0.67, 0.94], "Hf285": [2.0, 0.1, -0.27], "O158": [-1.92, 1.07, -0.53], "Zr245": [-0.38, 2.39, 0.11], "Hf253": [-0.35, -2.21, -0.65], "O234": [1.48, 1.78, 0.76], "O231": [1.66, -1.89, -0.62], "Zr260": [-1.02, 0.63, -2.65], "O259": [-0.77, -1.41, -2.69], "O218": [-0.93, 2.21, 2.02], "Hf141": [1.16, -1.16, 2.89], "O151": [2.79, -0.73, 1.46], "Zr144": [-3.31, -0.16, 0.54], "O132": [2.87, -0.57, -2.27], "O249": [-1.22, 2.8, -2.28], "O225": [3.96, 0.83, -0.62], "Zr230": [-3.21, 2.77, -1.25], "O190": [-2.99, 0.97, -3.15], "Si271": [3.97, 0.61, -2.28]}}, "run_times": ["r²SCAN relaxation in our DFT code (289 atoms): 153 s on 16 vCPUs (AMD EPYC).", "r²SCAN single point with a search for lower states in our DFT code, 4 runs (289 atoms): 189 to 1,544 s each on 32 vCPUs (AMD EPYC, Intel Xeon).", "sketches of the reaction's routes from a model of springs: 5 s on 2 vCPUs (AMD EPYC).", "searches for saddles and their ends with a learned potential, and not DFT (289 atoms): 26 s on one shared H100.", "r²SCAN single point in our DFT code, 4 runs (289 atoms): 121 to 289 s each on 16 vCPUs (AMD EPYC, Intel Xeon).", "r²SCAN relaxation of a reaction's end in our DFT code, 8 runs (289 atoms): 160 to 904 s each on 16 vCPUs (AMD EPYC, Intel Xeon).", "r²SCAN elastic band in our DFT code (289 atoms): 666 s on 32 vCPUs (AMD EPYC).", "HSE06 relaxation in our DFT code (289 atoms): 484 s on 32 vCPUs (AMD EPYC).", "HSE06 single point with a search for lower states in our DFT code (289 atoms): 1,316 s on 32 vCPUs (AMD EPYC).", "HSE06 relaxation of a reaction's end in our DFT code (289 atoms): 23 s on one H100.", "HSE06 relaxation of a reaction's end in our DFT code (289 atoms): 1,420 s on 32 vCPUs (Intel Xeon).", "HSE06 elastic band in our DFT code (289 atoms): 167 s on one H100.", "HSE06 single point with a search for lower states in our DFT code, 3 runs (289 atoms): 73 to 81 s each on one H100.", "HISS single point with a search for lower states in our DFT code, 3 runs (289 atoms): 101 to 109 s each on one H100.", "HISS single point with a search for lower states in our DFT code (289 atoms): 1,552 s on 32 vCPUs (AMD EPYC).", "r²SCAN displacements of hydrogen in our DFT code, 3 runs (289 atoms): 240 to 529 s each on 16 vCPUs (AMD EPYC, Intel Xeon)."]}